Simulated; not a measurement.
{"property": "capture of carriers at a defect's level", "host": "wurtzite GaN", "formula": "GaN", "space_group": "P6_3mc", "defect": "Al on a site of Ga next to an interstitial N", "symbol": "Al_Ga–N_i", "level": "(+3/+2)", "series": ["Capture at the levels of Al_Ga–N_i in wurtzite GaN", "Capture at the (+3/+2) level of Al_Ga in wurtzite GaN, alone and with a neighbouring defect", "Capture at the (+3/+2) level of N_i in wurtzite GaN, alone and with a neighbouring defect"], "method": "Every value is calculated by DFT, and not measured, in our plane-wave PAW DFT code. Each is under its method's name: the screened hybrid HSE06; DD-r²SCAN, which is r²SCAN with a share of 1/ε∞ = 0.184 of unscreened exact exchange; the middle-range hybrid HISS; or plain r²SCAN, whose gap is too narrow. The cell has 156 sites, on r²SCAN's lattice, with one mean-value k-point and smooth cutoffs centred on 480 eV (HSE06 and HISS) and 510 eV (DD-r²SCAN and r²SCAN). Each charge's start came from a search of many sites, shapes and spins in r²SCAN and HSE06, on an earlier build. HSE06 relaxed those starts. To find two states that a downhill path joins, one charge's structure is then given the other charge and relaxed. Each method relaxed both states at those spins, and followed each along the line through the minima, with closed shells kept unpolarised. Lower electronic states were searched for at both minima's structures, and not at the other points. The points take a looser SCF tolerance than the default, which moved a test's energy by under 0.2 meV. Where the carrier leaves its orbital on the defect, the difference of the two curves is extended as a straight line. Levels have Kumagai and Oba's correction (Phys. Rev. B 89, 195205), and count from that method's own band edges. The ions beyond the cell are added, as a second vibration that a point charge displaces, to the relaxation energies, Huang–Rhys factors, light, barriers and cross-sections. Cross-sections follow Alkauskas, Yan and Van de Walle (Phys. Rev. B 90, 075202), on each method's anharmonic curves. All take HSE06's electron–phonon coupling with the bands within 26 meV of the edge, uncorrected for the cell's charge, and a point charge's Sommerfeld factor at HSE06's harmonic mean mass. That analysis is by our own code. There is no spin–orbit coupling, dispersion term, vibrational entropy or narrowing of the gap by vibrations.", "lab_check": {"result": "This kind missed most of the marks that were set before it was compared with measurements. Only its levels passed. The figures are HSE06's, mostly for Si, Ge and GaN, and no gate oxide or silicon nitride was checked.", "levels": "Passed in HSE06 and DD-r²SCAN, and missed in the other two. 55 of 57 were found, and missed by 0.13 eV on average (10% of the gap), and by up to 0.67. DD-r²SCAN's missed by 0.13, HISS's by 0.18 and r²SCAN's by 0.28. Differences within a host missed by 0.14 eV, which is 90% of their mean size, though those over 0.2 eV had the right sign in 93% of pairs. The only three in oxides (Ga₂O₃ and ZnO) were all about 0.4 eV too shallow (34 to 71% of their depth). HSE06's gaps of GaN and AlN are 8% too narrow, and the other hybrids' 5 to 16% too wide. Oxides' gaps may be further off.", "relaxation_energies": "Missed. 20 were too large by 0.17 eV on average (53% of the measured mean), as an offset and not a factor, and the other hybrids' were larger still. In GaN about 0.07 eV of that comes from how the measured ones are defined. Changes within a host were good to 28%, and those over 0.1 eV had the right sign in 96% of pairs. Ten phonon energies were 37% too low, largely as they leave out the ions beyond the cell.", "light": "Missed. All 16 energies were too low, by 0.45 eV on average (17%; DD-r²SCAN's missed by 12% and HISS's by 11%) and by up to 1.3 in ZnO, though changes over 0.2 eV within a host all had the right sign. Ten widths in GaN were within 11% on average, but their order was unreliable.", "cross_sections": "Missed badly. 30 of 44 got a value. The 16 that release under three times their relaxation energy were off by a median factor of 10, and by up to 10⁵. The other 14 were off by a median factor of about 6,000, and by up to 10¹⁰ or more, nearly all too low, as were all 7 at attractive centres.", "barriers": "Missed. The cross-sections' own had a value for only 11, which missed by 0.02 eV on average, or as much as their size. Of the 16 classical barriers on the curves, 8 were under 0.1 eV, and the rest were 0.12 to 2.3 eV. So a high barrier or a small cross-section here doesn't show that the real capture is slow."}, "known_error": "A random sample, of 69 levels of 25 defects, was repeated in HSE06 in a cell about twice as large, at one k-point. In gaps over 2 eV the levels moved by 0.3% of the gap on average, the relaxation energies by 1.5% of their mean and the barriers by 5% of theirs. In narrower gaps those were 1.3%, 7% and 27%, the last mostly in a few cases. Cross-sections typically moved under twofold, but at worst by over 10⁵ (in Ge). By the later, fuller set of those repeats, about one in nine distances between the minima, and one in seven Huang–Rhys factors, moved by 10% or more. Searching 26 crossings in all coordinates changed their barriers by about 20% of their mean, and lowered 5 by over 0.1 eV. In a small cell, VASP's HSE06 repeated 172 sums of the two relaxation energies to 0.3% of their mean in the wider gaps, and to 0.5% in the narrower. In one more it ended in another electronic state, and was 55% higher. A barrier that rests on an extended curve is rough. Searching 61 defects again, with three times the random moves, found a lower state at 7 of their 183 stable charges (4%).", "definitions": "Q is the mass-weighted distance along the straight line from the higher charge's minimum (x = 0) to the lower's (x = 1). A charge's relaxation energy is its energy at the other's structure above its own minimum. Its phonon energy is from the cell's curvature along Q about that minimum, and its Huang–Rhys factor counts the phonons in its relaxation. A barrier on the curves is the least classical energy at which the two states meet, with the carrier at its band's edge. Tunnelling or a crossing off the line can make a real activation energy far lower, and a repulsive centre's field adds to it. Marcus's is (released − λ)²/4λ, for the mean relaxation energy λ, where the two are within twofold. A capture is inverted if it releases more than the final charge's relaxation energy. Light's energies are vertical ones, between the level and that band's edge. They're given where they lie in the gap and both charges keep the carrier on the defect, and don't show that it glows. A width is at half height, for a Gaussian. It takes one vibration along the line for all those in the cell, and so is narrower than they would give wherever soft and stiff ones both take part. A cross-section is for direct capture by many phonons alone, into one final structure, and is the coefficient over √(3kT/m), with the density-of-states mass. It leaves out capture through excited or hydrogen-like states, other vibrations, Auger capture and light, so a real one can be far larger. The carrier is taken to be in its band, though many oxides trap holes by themselves. A host's atom between the sites, with an empty site beside it, has sometimes just swung aside by about 1 Å, with its bonds whole. A small v is a vacancy.", "notes_with_values_in_HSE06_unless_they_name_another_method": ["Some of these results are doubtful; see the notes after them."], "band_gap_eV": {"HSE06": 3.21, "DD-r²SCAN": 3.69, "HISS": 4.06, "r²SCAN": 2.36}, "level_above_valence_band_eV": {"HSE06": 0.14, "DD-r²SCAN": 0.26, "HISS": 0.34, "r²SCAN": -0.32}, "distance_between_the_minima_u½Å": {"HSE06": 3.15, "DD-r²SCAN": 3.14, "HISS": 3.23, "r²SCAN": 3.12}, "longest_move_of_an_atom_Å": {"HSE06": 0.33, "DD-r²SCAN": 0.34, "HISS": 0.33, "r²SCAN": 0.37}, "part_of_each_relaxation_energy_from_ions_beyond_the_cell_eV": 0.14, "states": [{"charge": 3, "net_spin_μB": 0, "structure_in_HSE06": "One Al lies 0.89 Å from a 4-fold site of Ga, with 5 N at 1.86 to 2.17 Å and 3 Ga at 2.67 Å. One N lies 0.86 Å from a 4-fold site of N, with 1 N at 1.10 Å and 1 Al at 1.98 Å. Those two atoms are 1.98 Å apart.", "relaxation_energy_eV": {"HSE06": 1.02, "DD-r²SCAN": 1.01, "HISS": 1.22, "r²SCAN": 0.73}, "phonon_energy_meV": {"HSE06": 34, "DD-r²SCAN": 34, "HISS": 33, "r²SCAN": 38}, "Huang_Rhys_factor": {"HSE06": 27.0, "DD-r²SCAN": 27.0, "HISS": 34.0, "r²SCAN": 17.0}}, {"charge": 2, "net_spin_μB": 1, "structure_in_HSE06": "One Al lies 0.64 Å from a 4-fold site of Ga, with 4 N at 1.84 to 1.91 Å. One N lies 0.74 Å from a 4-fold site of N, with 1 N at 1.16 Å and 1 Al at 1.91 Å. Those two atoms are 1.91 Å apart. Of the host's other atoms, these have drawn apart: N–Ga from 1.95 to 2.60 Å.", "relaxation_energy_eV": {"HSE06": 1.29, "DD-r²SCAN": 1.31, "HISS": 1.5, "r²SCAN": 1.03}, "phonon_energy_meV": {"HSE06": 47, "DD-r²SCAN": 48, "HISS": 50, "r²SCAN": 45}, "Huang_Rhys_factor": {"HSE06": 26.0, "DD-r²SCAN": 26.0, "HISS": 29.0, "r²SCAN": 21.0}}], "electron_capture": {"reaction": "Al_Ga–N_i(+3) + e⁻ → Al_Ga–N_i(+2)", "centre": "attractive", "energy_released_eV": {"HSE06": 3.07, "DD-r²SCAN": 3.43, "HISS": 3.72, "r²SCAN": 2.68}, "barrier_rests_on_an_extended_curve_in": "HSE06, HISS and r²SCAN", "barrier_on_the_curves_eV": {"HSE06": "0.9 to 1.5, by where the extension begins", "DD-r²SCAN": "not found, as the level stops moving", "HISS": "1.1 to 2.0, by where the extension begins", "r²SCAN": "1.3 to 2.0, by where the extension begins"}, "Marcus's_barrier_eV": {"HSE06": 0.8, "DD-r²SCAN": 1.11, "HISS": 1.03, "r²SCAN": 0.92}, "emitted_light_eV": {"HSE06": 1.78, "DD-r²SCAN": 2.12, "HISS": 2.22, "r²SCAN": 1.65}, "no_cross_section": "The curves give none."}, "hole_capture": {"reaction": "Al_Ga–N_i(+2) + h⁺ → Al_Ga–N_i(+3)", "centre": "repulsive", "energy_released_eV": {"HSE06": 0.14, "DD-r²SCAN": 0.26, "HISS": 0.34, "r²SCAN": -0.32}, "Marcus's_barrier_eV": {"HSE06": 0.22, "DD-r²SCAN": 0.17, "HISS": 0.19, "r²SCAN": 0.41}, "absorbed_light_that_frees_the_carrier_eV": {"HSE06": 1.43, "DD-r²SCAN": 1.57, "HISS": 1.84, "r²SCAN": 0.71}, "doubts_on_the_cross_section": "With the coupling at Al_Ga–N_i(+3) instead, HSE06 gives 9.5e-24 cm², though that coupling may be another orbital's. A point charge overstates the repulsion of so heavy or weakly screened a carrier.", "direct_multiphonon_cross_section_at_300_K_cm²": {"HSE06": 1.3e-21, "DD-r²SCAN": 9.8e-21, "HISS": 5.9e-21, "r²SCAN": "under 1e-24"}, "its_range_among_the_hybrids_in_decades": 0.9, "in_HSE06": {"coupling_eV_per_u½Å": 0.27, "coupling_taken_at": "Al_Ga–N_i(+2)", "Sommerfeld_factor_at_300_K": 7.2e-05, "coefficient_at_300_K_cm³_per_s": 1.3e-14, "cross_section_cm²": {"150 K": "under 1e-24", "450 K": 8e-20}, "its_activation_energy_near_300_K_eV": 0.3}}, "agreement_between_methods": {"the_level_lies": {"in the gap's lower half": "HSE06, DD-r²SCAN and HISS", "outside the gap": "r²SCAN"}, "the_electron's_capture_is": {"inverted": "HSE06, DD-r²SCAN, HISS and r²SCAN"}, "the_hole's_capture_is": {"not inverted": "HSE06, DD-r²SCAN, HISS and r²SCAN"}, "range_of_λ_among_the_hybrids_as_percent_of_its_mean": 17}, "atoms_in_HSE06": {"orbital_that_takes_the_carrier": "By Löwdin's projections at x = 0.5 and one k-point, which can make like atoms differ, it has 42% on N1 (mostly p) and 29% on N2 (mostly p), and 2% on the half of the atoms that is furthest from the defect.", "bonds_and_near_distances_that_change_most_Å_from_+3_to_+2": ["N6–Al1 2.168 → 2.524", "Ga5–N2 2.386 → 2.058", "N2–Ga3 2.392 → 2.118", "N2–Ga4 2.385 → 2.600", "Ga1–Al1 2.668 → 2.812", "Ga2–Al1 2.668 → 2.799"], "columns": "atom | place at x = 0, in Å from the defect's middle | move to x = 1, in Å | moments at x = 0 and 1, in μB | Bader charges likewise", "nearest_atoms": ["Al1 | 0.00 0.00 -0.99 | -0.04 -0.04 0.25 | 0.00 0.03 | 2.50 2.49", "N1 | 0.00 0.00 0.99 | -0.26 0.08 0.16 | 0.00 0.47 | -0.13 -0.42", "N2 | 0.00 -0.01 2.09 | 0.28 0.16 0.10 | 0.00 0.27 | -0.19 -0.47", "N3 | 0.00 1.85 -0.82 | 0.00 -0.03 0.01 | 0.00 0.00 | -1.86 -1.86", "N4 | -1.60 -0.93 -0.82 | -0.03 -0.03 -0.04 | 0.00 0.00 | -1.86 -1.89", "N5 | 1.60 -0.93 -0.82 | -0.02 0.01 0.02 | 0.00 0.02 | -1.86 -1.89", "N6 | 0.00 0.00 -3.16 | -0.01 -0.01 -0.10 | 0.00 0.00 | -1.83 -1.75", "Ga1 | 0.01 1.97 -2.79 | 0.00 -0.06 0.02 | 0.00 0.00 | 1.68 1.69", "Ga2 | 1.71 -0.98 -2.79 | -0.05 0.03 0.03 | 0.00 0.00 | 1.68 1.68", "Ga3 | 0.00 2.31 2.68 | 0.00 -0.12 0.00 | 0.00 0.04 | 1.63 1.67", "Ga4 | -2.01 -1.16 2.67 | 0.06 0.04 -0.04 | 0.00 0.01 | 1.63 1.64", "Ga5 | 2.01 -1.16 2.68 | -0.13 0.09 -0.04 | 0.00 0.05 | 1.63 1.68"]}, "curves_in_HSE06": {"columns": "x | Q in u½Å | the cell's energy in eV above its own minimum, of Al_Ga–N_i(+3) | of Al_Ga–N_i(+2). Brackets mark a point that the curve leaves out, as one charge's electrons are changing their state there or before it, and a dash one that wasn't obtained.", "points": ["-0.97 | -3.05 | 2.607 | –", "-0.75 | -2.36 | 1.420 | –", "-0.53 | -1.68 | 0.622 | –", "-0.40 | -1.25 | 0.309 | (1.454)", "0.00 | 0.00 | 0.000 | (1.149)", "0.25 | 0.79 | 0.062 | 0.836", "0.50 | 1.57 | 0.209 | 0.476", "0.75 | 2.36 | 0.458 | 0.146", "1.00 | 3.15 | 0.875 | 0.000", "1.26 | 3.95 | (1.505) | 0.192", "1.45 | 4.56 | (2.074) | 0.603", "1.68 | 5.30 | (2.849) | 1.378", "1.95 | 6.15 | – | 2.400"]}, "host_crystal": {"primitive_cell_Å": ["3.1839 0.0000 0.0000", "-1.5920 2.7574 0.0000", "0.0000 0.0000 5.1846"], "supercell_matrix": [[3, -1, 1], [-2, -3, 2], [1, -2, -2]], "nearest_image_Å": 12.6, "means_over_directions_in_r²SCAN": {"optical_permittivity": 5.43, "static_permittivity": 9.95, "mean_longitudinal_optical_phonon_meV": 91}, "masses_of_one_band_and_valley_in_HSE06": {"electron": {"density_of_states": 0.2, "harmonic_mean": 0.2}, "hole": {"density_of_states": 1.4, "harmonic_mean": 0.51}}}, "notes_on_the_results": {"notes_with_values_in_HSE06_unless_they_name_another_method": ["At the other charge's structure Al_Ga–N_i(+3) has a lower electronic state than the one whose values are given: by 0.09 eV in r²SCAN (net spin 0 μB).", "In HSE06, DD-r²SCAN, HISS and r²SCAN the carrier changes its orbital on the defect between the minima. The curves keep to one orbital, so barriers beyond that change are less sure.", "In DD-r²SCAN the level stops moving along the line before it reaches the conduction band. An excited state, which an extended curve may follow, or other motions could still take it there, so this doesn't show that electrons are captured slowly.", "In r²SCAN the level lies outside the gap, so one of the two charges would give up its carrier to a band."]}, "run_times": ["HSE06 relaxation and search for lower electronic states in our DFT code, 3 runs (157 atoms): 19 to 56 s each on one H100.", "HSE06 in our DFT code: both charges' relaxations, the points of both curves, and the searches for lower electronic states (157 atoms): 200 s on one H100.", "HSE06 relaxation of the perfect supercell, and band edges in the primitive cell, in our DFT code (156 atoms): 19 s on one H200.", "HSE06 electron–phonon couplings with the band edges in our DFT code (157 atoms): 131 s on one H100.", "DD-r²SCAN in our DFT code: both charges' relaxations, the points of both curves, and the searches for lower electronic states (157 atoms): 288 s on one H100.", "DD-r²SCAN relaxation of the perfect supercell, and band edges in the primitive cell, in our DFT code (156 atoms): 17 s on one H200.", "HISS in our DFT code: both charges' relaxations, the points of both curves, and the searches for lower electronic states (157 atoms): 319 s on one H100.", "HISS relaxation of the perfect supercell, and band edges in the primitive cell, in our DFT code (156 atoms): 28 s on one H200.", "r²SCAN in our DFT code: both charges' relaxations, the points of both curves, and the searches for lower electronic states (157 atoms): 1,335 s on 32 vCPUs (AMD EPYC 9755).", "r²SCAN relaxation of the perfect supercell, and band edges in the primitive cell, in our DFT code (156 atoms): 12 s on one H200."]}